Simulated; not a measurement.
{"formula": "PbIF", "space_group": "P4/nmm", "property": "dielectric response", "method": {"name": "r²SCAN perturbation theory for the field, and r²SCAN+rVV10 finite displacements for the vibrations, at 0 K", "program": "dft", "known_error": "In our tests of r²SCAN on salts of Pb or Bi, without spin–orbit coupling, the static permittivity was typically 17% from the measured one and up to 68% (12 crystals), and no electronic permittivity under 10 was compared with a measurement."}, "notes": ["The indices and the reflectance, at normal incidence, hold well below the gap and above the vibrations, and the polarisability is by Clausius and Mossotti's relation. A single permittivity is a mean over directions, and the single index and the reflectance follow from the mean electronic permittivity. The principal indices are listed lowest first, and the birefringence is their spread.", "Tensors have x along a and y in the plane of a and b, and a Born tensor is that of the atom at its site's listed position, with a row for each direction of the field.", "The listed frequencies are harmonic, at Γ and transverse, with each degenerate set given once. Stability away from Γ wasn't calculated.", "The remaining notes are on the crystal's structure and ground state.", "Without spin–orbit coupling, the gap in r²SCAN+rVV10 of a halide of Tl or Pb is typically about 10% too narrow.", "With spin–orbit coupling a gap in r²SCAN+rVV10 is usually too narrow, so it needn't be nearer the real one than the gap without."], "structure": {"origin_choice": 2, "cell": {"a": 4.21, "c": 8.906}, "sites": [["Pb", "2c", 0.25, 0.25, 0.1607], ["I", "2c", 0.25, 0.25, 0.6654], ["F", "2a", 0.75, 0.25, 0]], "relaxed_in": "r²SCAN+rVV10", "starting_structure": "a measured one from the Crystallography Open Database"}, "values": {"static_permittivity": 42.2, "electronic_permittivity": 5.47, "ionic_permittivity": 36.8, "refractive_index": 2.34, "principal_refractive_indices": [2.084, 2.456, 2.456], "birefringence": 0.371, "reflectance_below_the_gap": 0.161, "electronic_polarisability_Å3_per_formula_unit": 11.3, "static_permittivity_tensor": [[58.5, 0, 0], [0, 58.5, 0], [0, 0, 9.72]], "electronic_permittivity_tensor": [[6.03, 0, 0], [0, 6.03, 0], [0, 0, 4.34]], "born_charges_e": [{"site": "Pb", "mean": 3.8, "tensor": [[4.23, 0, 0], [0, 4.23, 0], [0, 0, 2.95]]}, {"site": "I", "mean": -1.72, "tensor": [[-2.17, 0, 0], [0, -2.17, 0], [0, 0, -0.82]]}, {"site": "F", "mean": -2.08, "tensor": [[-2.06, 0, 0], [0, -2.06, 0], [0, 0, -2.12]]}], "infrared_active_frequencies_cm-1": [46, 75, 151, 271], "permittivity_that_each_adds": [31.5, 1.07, 3.43, 0.73], "other_optical_frequencies_cm-1": [41, 62, 74, 112, 212, 217], "highest_polar_longitudinal_frequency_cm-1": 334}, "ground_state": {"method": "r²SCAN+rVV10", "program": "dft", "energy_above_hull_meV_per_atom": 0, "magnetic_order": "none"}, "notes_on_the_results": {"notes": ["Of the 36.8 that the ions add to the mean permittivity, 31.5 comes from the vibration at 46 cm⁻¹ (kinetic energy 58% I and 40% Pb) and 3.43 from that at 151 cm⁻¹ (93% F). The polar vibrations' mean frequency, weighted by what each adds and taken over inverse squares, is 49 cm⁻¹.", "The lowest optical vibration's kinetic energy is 96% Pb, and the highest one's 95% F.", "The structure's symmetry forbids piezoelectricity."]}, "run_times": {"this_property": ["r²SCAN+rVV10 finite-difference Γ-point phonons with their ground state (6 atoms, 100 k-points): 20 s on 16 vCPUs (AMD EPYC).", "r²SCAN DFPT permittivity and Born charges with their ground state (6 atoms, 100 k-points, further k-points of its own for the field's response): 23 s on 4 vCPUs (AMD EPYC).", "Together these used 6.9 vCPU-minutes."]}}